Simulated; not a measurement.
{"formula": "Ba3GeO5", "space_group": "P-43m", "property": "Bader charges", "method": {"name": "r²SCAN, with Bader's analysis of the density", "program": "our DFT code", "known_error": "In our tests on over 100 crystals, our DFT code's and VASP's mean charges of an element differed by 0.01 e in the median, and by about 0.3 e at most, in perchlorates, where our DFT code's match a calculation with all the electrons."}, "notes": ["Sites are numbered by element in the order of the structure's list, and are given only where an element's atoms differ by 0.05 e or more.", "A Bader charge is not an oxidation state: in a salt it's usually smaller, and in an alloy it also counts how the atoms share the space.", "Our own script averages the atoms' charges, and gives any maximum of the density on a bond between two like atoms of a non-metal or metalloid to those atoms.", "The remaining notes are on the crystal's structure and ground state.", "The gap in r²SCAN is typically 20 to 30% too narrow, by our tests."], "structure": {"cell": {"a": 5.57}, "sites": [["Ba", "3c", 0, 0.5, 0.5], ["Ge", "1a", 0, 0, 0], ["O", "1b", 0.5, 0.5, 0.5], ["O", "4e", 0.1828, 0.1828, 0.1828]], "relaxed_in": "r²SCAN", "starting_structure": "a calculated one from the Open Quantum Materials Database"}, "values": {"mean_charges_e": {"Ba": 1.56, "Ge": 2.38, "O": -1.41}, "charges_of_unlike_sites_e": {"O1": -1.47, "O2": -1.39}, "mean_basin_volumes_Å3": {"Ba": 25.9, "Ge": 8.5, "O": 17.4}}, "ground_state": {"method": "r²SCAN", "program": "our DFT code", "energy_above_hull_meV_per_atom": 73, "magnetic_order": "none"}, "notes_on_the_results": {"notes": ["The remaining notes are on the crystal's structure and ground state.", "The crystal lies 73 meV per atom above another structure of this formula, one from the Materials Project in space group P4/ncc."]}, "run_times": {"this_property": ["Our DFT code, r²SCAN single point with Bader charges (9 atoms, 256 k-points): 11 s on 4 vCPUs (AMD EPYC)."]}}